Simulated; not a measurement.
{"formula": "Hg2GaBr", "space_group": "P2_1/m", "property": "Bader charges", "method": {"name": "r²SCAN+rVV10, with Bader's analysis of the density", "program": "our DFT code", "known_error": "In our tests on over 100 crystals, our DFT code's and VASP's mean charges of an element differed by 0.01 e in the median, and by about 0.3 e at most, in perchlorates, where our DFT code's match a calculation with all the electrons."}, "notes": ["A Bader charge is not an oxidation state: in a salt it's usually smaller, and in an alloy it also counts how the atoms share the space.", "Our own script averages the atoms' charges, and gives any maximum of the density on a bond between two like atoms of a non-metal or metalloid to those atoms.", "Electrons between the atoms, as in an electride, count as an atom's unless the density has a maximum there.", "The values leave out spin–orbit coupling."], "caution": "The crystal's structure or ground state is in some doubt; see the notes after the results.", "structure": {"cell": {"a": 4.489, "b": 4.189, "c": 11.394, "beta": 100.89}, "sites": [["Hg", "2e", 0.0682, 0.25, 0.12], ["Hg", "2e", 0.4289, 0.25, 0.8765], ["Ga", "2e", 0.6602, 0.25, 0.3512], ["Br", "2e", 0.798, 0.25, 0.602]], "relaxed_in": "r²SCAN+rVV10", "starting_structure": "a calculated one from the Alexandria database"}, "values": {"mean_charges_e": {"Hg": 0.0, "Ga": 0.64, "Br": -0.63}, "mean_basin_volumes_Å3": {"Hg": 26.6, "Ga": 20.5, "Br": 31.6}}, "ground_state": {"method": "r²SCAN+rVV10", "program": "our DFT code", "energy_above_hull_meV_per_atom": 82, "magnetic_order": "none"}, "notes_on_the_results": {"notes": ["The remaining notes are on the crystal's structure and ground state.", "The crystal's relaxation moved far from the starting structure."]}, "run_times": {"this_property": ["Our DFT code, r²SCAN+rVV10 single point with Bader charges (8 atoms, 440 k-points): 16 s on 16 vCPUs (Intel Xeon)."]}}